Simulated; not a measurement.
{"formula": "BiMnInO6", "space_group": "P-31c", "property": "magnetic ground state among collinear orders", "method": {"name": "r²SCAN+U (U = 1.7 eV on Mn)", "program": "dft", "known_error": "On oxides and halides with a U in our tests, it told rightly whether a magnet has a net moment or is an antiferromagnet in 158 of 184, missed measured ordered moments by 0.3 μB on average, and gave an order to 10 of 11 that really have none. Its competing phases and elements may have used one too. Put on one zero, their energies agreed within 0.13 meV per atom in nine of ten, but about one magnetic run in fifty ended in another state."}, "notes": ["The moments are spins alone, and a site's is that within a sphere whose radius is about 0.4 of its atom's shortest bond.", "The values with spin–orbit coupling rest on a further run, with no atom moved and the spins started along c. All the others leave it out.", "In our tests on oxides, the gap in r²SCAN with a U missed measured ones by 0.5 eV on average, and was about as often too wide as too narrow."], "caution": "Some of these results are doubtful; see the notes after them.", "structure": {"cell": {"a": 5.2, "c": 9.119}, "sites": [["Bi", "2c", "1/3", "2/3", 0.25], ["Mn", "2d", "2/3", "1/3", 0.25], ["In", "2b", 0, 0, 0], ["O", "12i", 0.0286, 0.3667, 0.6323]], "relaxed_in": "r²SCAN+U (U = 1.7 eV on Mn)", "starting_structure": "a calculated one from the Alexandria database"}, "values": {"magnetic_order": "antiferromagnetic", "kind_of_order_is_decided_in_this_method": true, "net_moment_μB_per_formula_unit": 0.0, "site_moments_μB": {"Mn": [2.59, -2.59]}, "with_spin_orbit": {"sizes_of_spin_moments_μB": {"Mn": 2.59}}, "without_it_on_the_same_k_points": {"sizes_of_spin_moments_μB": {"Mn": 2.59}}, "list_of_orders": [{"order": "the ground state's order (spins opposed in 2/3 of the Mn–Mn pairs at 5.20 Å and 1/3 at 5.46 Å)", "energy_meV_per_magnetic_atom": -8.8}, {"order": "spins opposed in 2/3 of the Mn–Mn pairs at 5.20 Å and half at 5.46 Å", "energy_meV_per_magnetic_atom": -8.4}, {"order": "spins opposed in 2/3 of the Mn–Mn pairs at 5.20 Å and 2/3 at 5.46 Å", "energy_meV_per_magnetic_atom": -7.9}, {"order": "parallel spins", "energy_meV_per_magnetic_atom": 0}]}, "ground_state": {"method": "r²SCAN+U", "program": "dft", "energy_above_hull_meV_per_atom": 58}, "notes_on_the_results": {"notes": ["By their coarse meshes of k-points, the list's energies can be several meV off.", "Spins are opposed in 2/3 of the Mn–Mn pairs at 5.20 Å and in 1/3 at 5.46 Å. The spins form (100) layers 1.5 to 3.0 Å apart, two up and two down.", "This is the lowest state found from seven collinear starts. The list's distances and energies, per Mn, are from rougher runs with fewer k-points, on the structure relaxed from parallel spins. With the full k-points, and relaxed only where that promised a gain, this state lies 8.8 meV per Mn below parallel spins. Relaxing this order promised next to no gain, so its structure is the one to which the parallel start relaxed. The list leaves out further states, from +0.9 up."]}}